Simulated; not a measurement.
{"subject": "InP with C on 3.7% of the In sites (7.3×10²⁰ cm⁻³)", "series": ["Dopants on 3.7% of the In sites of InP (7.3×10²⁰ cm⁻³)", "C on In in InP"], "host": {"name": "InP", "space_group": "F-43m", "conventional_vectors_ang": {"a": [5.886, 0.0, 0.0], "b": [0.0, 5.886, 0.0], "c": [0.0, 0.0, 5.886]}, "about": "Its lattice was relaxed beforehand in our DFT code, with r²SCAN+rVV10.", "conduction_edge_at": "Γ", "valence_edge_at": "Γ"}, "cell": {"about": "One neutral dopant in a periodic cell with the undoped lattice, so the dopants form an ordered array, all of them substitutional, with no pairs, clusters or compensating defects. It doesn't show whether so much can be dissolved, or how much of it would be active in a real sample. In particular, one neutral dopant can't form a negative DX centre by taking another's electron.", "formula": "In26P27C", "nearest_dopants_apart_ang": 12.5, "vectors_ang": [[0.0, 8.829, 8.829], [8.829, 0.0, 8.829], [8.829, 8.829, 0.0]]}, "structure": {"method": "r²SCAN in VASP 6.6.1 (our patched build), on a k-mesh of 3×3×3, through Γ, with our own optimiser. PBEsol first relaxed 6 starts with no symmetry in a cell of 64 atoms: the dopant on its site, with its neighbours moved out or in, with a bond broken in either of two ways, and shaken. r²SCAN then relaxed the lowest few there, each with the symmetry that it nearly had, and the best once more with no symmetry and a bond stretched. The lowest, and up to three others that might be lower at this concentration, were then relaxed in this cell. A form with less symmetry is taken only if it's lower by about 0.03 eV. In r²SCAN, a dopant whose valence differs from the replaced atom's began with a moment, and unless one is given lost it, or was lower without it. A hybrid's own relaxation, which wasn't run, might trap a carrier that this leaves free.", "site": "In site, beside 4 P", "point_group": "3m", "keeps_the_site's_symmetry": false, "dopant's_move_ang": 0.71, "bonds_ang": ["P 1.869", "P 1.869", "P 1.869", "P 3.175"], "moment_bohr_magnetons": 1.0, "the_replaced_atom's_bonds_ang": ["P 2.549", "P 2.549", "P 2.549", "P 2.549"], "atoms_near_the_dopant_ang": ["C 0.000 0.000 0.000", "P 0.847 -1.436 -0.847", "P -1.436 0.847 -0.847", "P 0.847 0.847 1.436", "P -1.833 -1.833 1.833", "In 2.516 2.516 0.339", "In -0.339 2.516 -2.516", "In 2.516 -0.339 -2.516", "In 2.434 -0.456 3.235", "In -3.235 -0.456 -2.434", "In -0.456 2.434 3.235", "In -3.235 2.434 0.456", "In -0.456 -3.235 -2.434", "In 2.434 -3.235 0.456"], "other_forms": [{"energy_over_it_eV": 0.14, "site": "In site, beside 4 P", "point_group": "-43m", "keeps_the_site's_symmetry": true, "dopant's_move_ang": 0.0, "bonds_ang": ["P 2.035", "P 2.035", "P 2.035", "P 2.035"]}], "notes": ["Another site or form lies close, and the other methods might prefer it."]}, "lattice_strain": {"method": "r²SCAN in VASP 6.6.1 (our patched build): the doped cell's stress, less the undoped cell's and corrected for the plane waves' cutoff and the forces left on its atoms, over the host's stiffness. This is the strain that would free the cell, to first order, averaged over the dopant's orientations. It includes the free carriers' own effect. The bands below are at the undoped lattice, and the gap's further change is the undoped host's under this strain, in r²SCAN.", "known_error": "Against measured lattices, for 17 dopants in Si, Ge, diamond, GaAs, GaSb and two oxides, the median error in the strain over the dopants' density was 0.25 Å³, or 9%, with every sign right, which passed our check. In those oxides, Nb's in SrTiO₃ was 1% too large, and Sn's in In₂O₃ 37% too small. It has no layered host.", "mean_linear_strain_percent": -0.614, "linear_strain_over_the_dopants'_density_ang3": -8.45, "gap's_further_change_eV": 0.108}, "bands": {"method": "Each method is a self-consistent run in VASP 6.6.1 (our patched build) on the structure above, with a Gaussian smearing of 0.08 eV and no spin–orbit coupling. Our own script unfolds its orbitals by projecting them on the host's Bloch states. A doped cell's band edge is where most of the weight of the host's edge state has gone, so the dopant's own states may lie in the gap beyond it. Where the dopant splits degenerate states, an edge or valley is the mean of those that fold onto one k-point of the cell. Changes are from the same cell with no dopant, and an edge's own shift is against the mean potential at the cores of the host's atoms beyond the dopant's neighbours. A share on an atom is that of the weight within all the atoms' spheres. Carriers count as free where over half of their orbital (or 35%, if that gives a whole number of them) lies on the host's few states nearest the edge, or nearly all on its nearest dozen, and the edge itself holds some. Two filled orbitals that share one such state evenly count as one. The plane waves reach 430 eV, with the PAW files C_GW, In_d_GW and P_GW. Levels are from the doped cell's valence edge, and their ranges are over the k-points that were run. The dopant's own are the states with over a quarter of their weight on it, within the energies that were looked at. For these levels, an edge that isn't well defined is taken as the undoped cell's, aligned by the potential at the cores, or, in a cell with no free carriers or partly filled band, as its lowest empty level, if that is higher.", "known_error": "Which of a dopant's carriers are bound, and its own levels, weren't checked against measurements, and one dopant in a cell can't be a mixture of charge states. Mo on 6.25% of In₂O₃'s In sites has no free electrons here in HSE06, though measured Mo-doped films have 2 to 5×10²⁰ cm⁻³. In our tests on F in ZnO and Al in Si, a cutoff of 620 eV with finer grids moved the meta-GGAs' change of gap, Fermi level and mass by at most 1%. For Al in 54 atoms of Si, a finer k-mesh moved HSE06's by 3%, 1% and under 1%. The array's shape matters. For 147 dopants in two shapes of cell, scaled to one concentration, r²SCAN's change of gap differed by a median of 0.012 eV (28% of it), and for one in ten by over 0.04 eV, or more than its own size. ", "r²SCAN, a meta-GGA": {"k_mesh": "3×3×3, through Γ", "spin": "It was started with a moment, and the array's moments are all parallel. An edge's level is the two spins' mean.", "outcome": "It gives no free carriers.", "moment_bohr_magnetons": {"cell": 1.0, "in_the_dopant's_sphere": 0.33, "in_its_neighbours'": 0.02}, "conduction_edge": {"note": "It isn't well defined, since the dopant spreads its weight over levels that lie well apart.", "split_in_the_minority_spin_between": [{"shift_eV": -0.393, "weight_percent": 40}, {"shift_eV": 0.074, "weight_percent": 20}, {"shift_eV": 0.43, "weight_percent": 32}]}, "valence_edge": {"shift_eV": 0.021, "weight_kept_percent": 77, "on_the_dopant_percent": 2.0, "split_in_the_majority_spin_between": [{"shift_eV": -0.266, "weight_percent": 9}, {"shift_eV": -0.024, "weight_percent": 60}, {"shift_eV": 0.394, "weight_percent": 17}], "minority_spin_over_majority_eV": -0.098}, "gap_between_the_cell's_filled_and_empty_bands_at_the_k_points_run_eV": 0.269, "impurity_bands_in_the_gap": [{"spin": "majority", "mean_eV": 0.27, "range_eV": [0.1, 0.37], "filled_percent": 100, "on_the_dopant_percent": 25, "on_its_neighbours_percent": 22, "can_hold_electrons": 1}], "energies_looked_at_eV": [-1.1, 4.5]}, "TASK, a meta-GGA made for band gaps": {"k_mesh": "3×3×3, through Γ", "spin": "It was started with a moment, and the array's moments are all parallel. An edge's level is the two spins' mean.", "outcome": "It gives no free carriers.", "moment_bohr_magnetons": {"cell": 1.0, "in_the_dopant's_sphere": 0.36, "in_its_neighbours'": 0.0}, "conduction_edge": {"note": "It isn't well defined, since the dopant spreads its weight over levels that lie well apart.", "split_in_the_minority_spin_between": [{"shift_eV": -0.715, "weight_percent": 15}, {"shift_eV": -0.368, "weight_percent": 26}, {"shift_eV": 0.306, "weight_percent": 51}]}, "valence_edge": {"shift_eV": 0.047, "weight_kept_percent": 78, "on_the_dopant_percent": 2.5, "split_in_the_majority_spin_between": [{"shift_eV": -0.2, "weight_percent": 9}, {"shift_eV": -0.019, "weight_percent": 60}, {"shift_eV": 0.512, "weight_percent": 18}], "minority_spin_over_majority_eV": -0.111}, "gap_between_the_cell's_filled_and_empty_bands_at_the_k_points_run_eV": 0.511, "impurity_bands_in_the_gap": [{"spin": "majority", "mean_eV": 0.38, "range_eV": [0.24, 0.47], "filled_percent": 100, "on_the_dopant_percent": 27, "on_its_neighbours_percent": 23, "can_hold_electrons": 1}, {"spin": "minority", "mean_eV": 1.3, "range_eV": [0.98, 1.42], "filled_percent": 0, "on_the_dopant_percent": 27, "on_its_neighbours_percent": 18, "can_hold_electrons": 1}, {"spin": "majority", "range_at_its_few_k_points_eV": [1.09, 1.92], "on_the_dopant_percent": 10, "on_its_neighbours_percent": 25, "can_hold_electrons": 1}], "energies_looked_at_eV": [-1.2, 5.2], "notes": ["Its k-mesh is too coarse to give a wide band's mean level or filling, and may part one such band into several entries."]}, "LAK, a meta-GGA made for gaps and bonding": {"k_mesh": "3×3×3, through Γ", "spin": "It was started with a moment, and the array's moments are all parallel. An edge's level is the two spins' mean.", "outcome": "It gives no free carriers.", "moment_bohr_magnetons": {"cell": 1.0, "in_the_dopant's_sphere": 0.35, "in_its_neighbours'": 0.0}, "conduction_edge": {"note": "It isn't well defined, since the dopant spreads its weight over levels that lie well apart.", "split_in_the_minority_spin_between": [{"shift_eV": -0.573, "weight_percent": 26}, {"shift_eV": -0.174, "weight_percent": 19}, {"shift_eV": 0.335, "weight_percent": 48}]}, "valence_edge": {"shift_eV": 0.047, "weight_kept_percent": 77, "on_the_dopant_percent": 2.4, "split_in_the_majority_spin_between": [{"shift_eV": -0.157, "weight_percent": 8}, {"shift_eV": -0.014, "weight_percent": 60}, {"shift_eV": 0.473, "weight_percent": 17}], "minority_spin_over_majority_eV": -0.098}, "gap_between_the_cell's_filled_and_empty_bands_at_the_k_points_run_eV": 0.531, "impurity_bands_in_the_gap": [{"spin": "majority", "mean_eV": 0.36, "range_eV": [0.24, 0.43], "filled_percent": 100, "on_the_dopant_percent": 27, "on_its_neighbours_percent": 23, "can_hold_electrons": 1}, {"spin": "minority", "mean_eV": 1.31, "range_eV": [0.96, 1.45], "filled_percent": 0, "on_the_dopant_percent": 24, "on_its_neighbours_percent": 17, "can_hold_electrons": 1}], "energies_looked_at_eV": [-1.1, 4.8]}, "no_result": {"HSE06": "It wasn't run in this cell."}, "agreement": "The methods agree on the number of free carriers."}, "run_times": ["PBEsol relaxation of a doped cell in VASP, 6 runs (64 atoms): 175 to 626 s each on 16 vCPUs (AMD EPYC, Intel Xeon).", "r²SCAN relaxation of a doped cell in VASP, 6 runs (54 to 64 atoms): 1,125 to 5,015 s each on 32 vCPUs (AMD EPYC, Intel Xeon).", "r²SCAN relaxation of a doped cell in VASP (54 atoms): 998 s on 16 vCPUs (Intel Xeon).", "r²SCAN bands of the doped cell in VASP (54 atoms): 2,045 s on 32 vCPUs (AMD EPYC).", "r²SCAN bands of the undoped cell in VASP (54 atoms): 1,117 s on 32 vCPUs (AMD EPYC).", "TASK bands of the doped cell in VASP (54 atoms): 1,223 s on 32 vCPUs (AMD EPYC).", "TASK bands of the undoped cell in VASP (54 atoms): 799 s on 32 vCPUs (AMD EPYC).", "LAK bands of the doped cell in VASP (54 atoms): 2,153 s on 32 vCPUs (AMD EPYC).", "LAK bands of the undoped cell in VASP (54 atoms): 987 s on 32 vCPUs (AMD EPYC).", "r²SCAN stress of the doped cell in VASP (54 atoms): 1,545 s on 32 vCPUs (Intel Xeon).", "r²SCAN stress of the undoped cell in VASP (54 atoms): 520 s on 32 vCPUs (Intel Xeon)."]}